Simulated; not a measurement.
{"formula": "Li4RhGeO6", "space_group": "C2", "property": "orbital make-up of the electronic states", "method": {"name": "r²SCAN, with Löwdin's projections of the states", "program": "our DFT code", "known_error": "In our tests on 61 crystals, our DFT code and VASP agreed within 0.05 eV on a centre and 1 point on a share nine times in ten, but another choice of orbitals often changes a share by 10 to 60% of itself, and typically moves a centre by 0.1 eV, or by 0.3 for an early metal's d and 0.7 for a metal's p."}, "notes": ["Our DFT code projects the states on free atoms' orbitals, made orthogonal by Löwdin's method, and our own script averages over energy, so counts and shares are approximate.", "A shell's centre is the mean energy of the middle 80% of its filled states, over all its element's atoms, and its marks are the means around their 10% and 90% points. Its count includes its share of the bonds, so a formally empty shell has one too.", "What a shell has below the lowest energy that is counted, as in the 2s bands of N, O and F, is left out, so its count can be short.", "Energies are from the valence-band top, and states are counted down to −12 eV, or −17 for Ge 4s. A shell may have gaps between its marks, so its centre is a mean and needn't be a level. Weight in a distant band can pull a mark far out, and the centre too.", "The shares of the highest filled and the lowest empty state are means over any states that are degenerate with them. Those within 0.3 eV can differ, since a flatter band nearby can outweigh that state.", "The rest of the states lies in shells that aren't named, such as most elements' outer s, or in no orbital, as between the atoms. Most metals' empty p shells aren't projected on, so their neighbours' counts and shares take in part of that weight.", "The remaining notes are on the crystal's structure and ground state.", "r²SCAN can choose the wrong magnetic order, or give one to a crystal that really has none."], "caution": "The crystal's structure or ground state is in some doubt; see the notes after the results.", "structure": {"cell": {"a": 5.076, "b": 8.671, "c": 5.055, "beta": 110.15}, "sites": [["Li", "2a", 0, 0, 0], ["Li", "2a", 0, 0.3198, 0], ["Li", "2a", 0, 0.6478, 0], ["Li", "2b", 0, 0.1517, 0.5], ["Rh", "2b", 0, 0.485, 0.5], ["Ge", "2b", 0, 0.8233, 0.5], ["O", "4c", 0.2224, 0.6622, 0.7273], ["O", "4c", 0.2364, 0.8315, 0.2748], ["O", "4c", 0.2415, 0.9744, 0.7302]], "relaxed_in": "r²SCAN", "starting_structure": "a calculated one from the Open Quantum Materials Database"}, "values": {"filled_shells": {"Rh 4d": {"electrons_per_atom": 7.0, "centre_eV": -3.29, "lower_mark_eV": -6.4, "upper_mark_eV": -0.3}, "Ge 4s": {"electrons_per_atom": 0.6, "centre_eV": -7.95, "lower_mark_eV": -8.4, "upper_mark_eV": -3.6}, "Ge 4p": {"electrons_per_atom": 0.9, "centre_eV": -5.48, "lower_mark_eV": -6.5, "upper_mark_eV": -2.8}, "O 2p": {"electrons_per_atom": 5.1, "centre_eV": -3.46, "lower_mark_eV": -6.3, "upper_mark_eV": -1.4}}, "shares_within_0.3_eV_of_the_valence_band_top_percent": {"Rh 4d": 53, "O 2p": 44, "Ge 4p": 1, "the rest": 2}, "shares_within_0.3_eV_of_the_conduction_band_bottom_percent": {"Rh 4d": 59, "O 2p": 38, "Ge 4p": 1, "the rest": 2}, "shares_of_the_highest_filled_state_percent": {"O 2p": 49, "Rh 4d": 49, "Ge 4p": 1, "the rest": 2}, "shares_of_the_lowest_empty_state_percent": {"Rh 4d": 59, "O 2p": 37, "Ge 4s": 1, "the rest": 3}}, "ground_state": {"method": "r²SCAN", "program": "our DFT code", "energy_above_hull_meV_per_atom": 2, "magnetic_order": "antiferromagnetic", "kind_of_order_is_decided_in_this_method": false}, "notes_on_the_results": {"notes": ["The remaining notes are on the crystal's structure and ground state.", "The magnetic order is undecided, since the lowest states are too close to rank with confidence.", "The gap depends on the order: in r²SCAN and on the same k-points, another state, with a net moment of 1.0 μB per formula unit, has no gap.", "Without a U, the gap in r²SCAN of a compound with moments on an open d shell can be several times too narrow.", "The ground state leaves out spin–orbit coupling, which is strong on Rh, and can change or remove the moments, and with them the order and any gap."]}, "run_times": {"this_property": ["Our DFT code, r²SCAN single point with density of states (24 atoms, 147 k-points, 1,014-point k-mesh for the density of states, spin-polarised): 2.0 min on 16 vCPUs (Intel Xeon)."]}}